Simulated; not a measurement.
{"formula": "CoZr6Cl15", "space_group": "Im-3m", "property": "spin–orbit splittings at the band edges", "method": {"name": "r²SCAN with spin–orbit coupling", "program": "dft", "known_error": "In our tests on 11 semiconductors with no atom heavier than tellurium, r²SCAN's split-off energies were typically 5% under the measured ones (in Carrier and Wei, arXiv:cond-mat/0403409), while its gaps are usually too narrow, and its spin splittings have had only one test against measurement (Sakano et al., arXiv:1205.3005)."}, "notes": ["The bands, and so the gap, were made self-consistent with spin–orbit coupling, with no atom moved.", "The crystal has an inversion, which with time reversal keeps every level twofold, so no band's spins are split.", "The remaining notes are on the crystal's structure and ground state.", "The gap of a halide in r²SCAN is typically 25 to 35% too narrow, by our tests."], "structure": {"cell": {"a": 10.266}, "sites": [["Co", "2a", 0, 0, 0], ["Zr", "12e", 0.2392, 0, 0], ["Cl", "6b", 0, 0.5, 0.5], ["Cl", "24h", 0, 0.2476, 0.2476]], "relaxed_in": "r²SCAN", "starting_structure": "a calculated one from the Materials Project"}, "values": {"r²SCAN_gap_without_the_coupling_eV": 1.34, "r²SCAN_gap_with_the_coupling_eV": 1.33, "valence_top_at": "Γ", "conduction_bottom_at": "Γ", "valence_split_off_energy_eV": 0.004, "valence_spin_splitting_meV": 0, "valence_spin_splitting_coefficient_α_eV_Å": 0, "conduction_split_off_energy_eV": 0.018, "conduction_spin_splitting_meV": 0, "conduction_spin_splitting_coefficient_α_eV_Å": 0}, "ground_state": {"method": "r²SCAN", "program": "dft", "energy_above_hull_meV_per_atom": 0, "magnetic_order": "none"}, "notes_on_the_results": {"notes": ["Without the coupling, the valence edge at Γ is a threefold level. With it, the edge there is twofold, counting spins, and a fourfold level lies 4.2 meV lower, which is the split-off energy. The coupling has the reverse of its sign in p orbitals, so papers often give this energy a minus sign.", "Without the coupling, the conduction edge at Γ is a threefold level. With it, the edge there is fourfold, counting spins, and a twofold level lies 18 meV higher, which is the split-off energy."]}, "run_times": {"this_property": ["r²SCAN+SOC single point with band energies (22 atoms, 3×3×3 k-mesh, with a search for the band edges over many further k-points): 15 s on 16 vCPUs (AMD EPYC)."]}}